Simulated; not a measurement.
{"formula": "Ni3Cr10O18", "space_group": "P-3", "property": "band gap and magnetic moments under pressure", "method": {"name": "r²SCAN+U (U = 2.4 eV on Ni and 1 eV on Cr), from cells of slightly less and more volume with the shape and atoms relaxed, at 0 K", "program": "dft", "known_error": "In our tests of r²SCAN on nine mostly stiff crystals without moments, the gap's dE/d ln V was on average 1.0 eV from the measured one and its dE/dP 7 meV per GPa, though a soft crystal's error per GPa can be many times that, and those tests say nothing of a magnet's slopes."}, "notes": ["The remaining notes are on the crystal's structure and ground state.", "In our tests on oxides, the gap in r²SCAN with a U missed measured ones by 0.5 eV on average, and was about as often too wide as too narrow.", "r²SCAN+U can choose the wrong magnetic order, or give one to a crystal that really has none."], "caution": "Some of these results are doubtful; see the notes after them.", "structure": {"cell": {"a": 4.965, "c": 14.051}, "sites": [["Ni", "1a", 0, 0, 0], ["Ni", "2d", "1/3", "2/3", 0.02], ["Cr", "2c", 0, 0, 0.1719], ["Cr", "2c", 0, 0, 0.3529], ["Cr", "2d", "1/3", "2/3", 0.3241], ["Cr", "2d", "1/3", "2/3", 0.514], ["Cr", "2d", "1/3", "2/3", 0.8208], ["O", "6g", 0.005, 0.315, 0.7426], ["O", "6g", 0.0305, 0.6872, 0.9114], ["O", "6g", 0.0287, 0.3602, 0.4194]], "relaxed_in": "r²SCAN+U (U = 2.4 eV on Ni and 1 eV on Cr)", "starting_structure": "a calculated one from the Open Quantum Materials Database"}, "values": {"gap_slope_with_pressure_meV_per_GPa": 4.1, "gap_slope_with_log_volume_eV": -0.9, "least_direct_gap_slope_with_log_volume_eV": -0.9, "log_moment_slope_with_log_volume": 0.25, "hydrostatic_bulk_modulus_GPa": 221}, "ground_state": {"method": "r²SCAN+U", "program": "dft", "energy_above_hull_meV_per_atom": 51, "band_gap_eV": 2.59, "magnetic_order": "antiferromagnetic"}, "notes_on_the_results": {"notes": ["With 2% less and more volume (steps of 0.02 in ln V), and the shape and atoms relaxed, in the same magnetic order, the pressure changes by +4.61 and −4.23 GPa, which is a bulk modulus of 221 GPa. Each 1% of volume changes a by 0.36% and c by 0.29%.", "The r²SCAN+U gap changes by +16 meV when squeezed and by −20 meV when stretched, so dE/d ln V is −0.90 eV and dE/dP is 4.1 meV per GPa.", "The gap stays direct, so the least direct gap has nearly the same slope.", "The integral of the spin density's size, which is 1.15 μB per atom, changes by −0.50% when squeezed and by +0.49% when stretched, so d ln m/d ln V is 0.25.", "A slope of under 1 eV in the volume is within the method's error, so even its sign is unsure."]}, "run_times": {"this_property": ["r²SCAN+U relaxation in a fixed cell, 5 runs (62 atoms, 75 k-points, spin-polarised): from 27 s (2 steps) to 2.3 min (4 steps) on 16 vCPUs, summing to 6.1 min.", "r²SCAN+U single point with band energies, 3 runs (62 atoms, 75 k-points, bands at 14 k-points, spin-polarised): 23 s to 1.7 min each on 16 vCPUs, summing to 2.6 min.", "Together these used 2.3 vCPU-hours."]}}